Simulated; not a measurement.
{"formula": "ZrNiPt2", "space_group": "I4/mmm", "property": "Bader charges", "method": {"name": "r²SCAN, with Bader's analysis of the density", "program": "our DFT code", "known_error": "In our tests on over 100 crystals, our DFT code's and VASP's mean charges of an element differed by 0.01 e in the median, and by about 0.3 e at most, in perchlorates, where our DFT code's match a calculation with all the electrons."}, "notes": ["A Bader charge is not an oxidation state: in a salt it's usually smaller, and in an alloy it also counts how the atoms share the space.", "Our own script averages the atoms' charges, and gives any maximum of the density on a bond between two like atoms of a non-metal or metalloid to those atoms.", "Electrons between the atoms, as in an electride, count as an atom's unless the density has a maximum there.", "The values leave out spin–orbit coupling."], "values": {"mean_charges_e": {"Zr": 1.84, "Ni": -0.07, "Pt": -0.89}, "mean_basin_volumes_Å3": {"Zr": 11.7, "Ni": 12.2, "Pt": 18.7}}, "structure": {"cell": {"a": 3.929, "c": 7.951}, "sites": [["Zr", "2a", 0, 0, 0], ["Ni", "2b", 0, 0, 0.5], ["Pt", "4d", 0, 0.5, 0.25]], "relaxed_in": "r²SCAN", "starting_structure": "a calculated one from the Alexandria database"}, "ground_state": {"method": "r²SCAN", "program": "our DFT code", "energy_above_hull_meV_per_atom": 63, "magnetic_order": "none"}, "notes_on_the_results": {"notes": ["The remaining notes are on the crystal's structure and ground state.", "The crystal lies 63 meV per atom above another structure of this formula, one from our own calculations in space group Cmcm."]}, "run_times": {"this_property": ["Our DFT code, r²SCAN single point with Bader charges (4 atoms, 3,456 k-points): 36 s on 4 vCPUs (Intel Xeon)."]}}